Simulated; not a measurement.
{"formula": "CsLi6NbO6", "space_group": "R-3m", "property": "electric field gradients and quadrupole couplings", "method": {"name": "r²SCAN", "program": "dft", "known_error": "In our tests on 74 crystals, 83 quadrupole couplings of various elements lay typically 10% from the measured ones, and within 25% four times in five, though small ones can be far off."}, "notes": ["The gradients are for atoms at rest. Vzz is the tensor's principal value of largest size. A coupling is the size of eQVzz/h, for the isotope's tabulated quadrupole moment Q (Stone, IAEA, INDC(NDS)-0833, 2021).", "The remaining notes are on the crystal's structure and ground state.", "In a wide-gap oxide of Ti, V, Nb, Ta, Mo or W, the gap in r²SCAN is typically 0 to 15% below the measured edge of absorption, by our tests."], "caution": "Some of these results are doubtful; see the notes after them.", "values": {"sites": {"Cs": {"Vzz_1e21_V_per_m2": -9.19, "asymmetry": 0.0, "isotope": "133Cs", "quadrupole_coupling_size_MHz": 0.762, "highest_NQR_line_MHz": 0.163}, "Li": {"Vzz_1e21_V_per_m2": 0.23, "asymmetry": 0.36, "isotope": "7Li", "quadrupole_coupling_size_MHz": 0.225, "highest_NQR_line_MHz": 0.115}, "Nb": {"Vzz_1e21_V_per_m2": 4.81, "asymmetry": 0.0, "Vzz_axis": "along c", "isotope": "93Nb", "quadrupole_coupling_size_MHz": 37.2, "highest_NQR_line_MHz": 6.2}, "O": {"Vzz_1e21_V_per_m2": 0.5, "asymmetry": 0.8, "isotope": "17O", "quadrupole_coupling_size_MHz": 0.312, "highest_NQR_line_MHz": 0.085}}}, "structure": {"cell": {"a": 8.328, "c": 7.351}, "sites": [["Cs", "3a", 0, 0, 0], ["Li", "18g", 0.3414, 0, 0.5], ["Nb", "3b", 0, 0, 0.5], ["O", "18h", 0.1177, 0.8823, 0.6499]], "relaxed_in": "r²SCAN", "starting_structure": "a calculated one, made by putting other elements into a structure from the Materials Project or the Crystallography Open Database and relaxing it with the learned potential PET-OMat"}, "ground_state": {"method": "r²SCAN", "program": "dft", "energy_above_hull_meV_per_atom": 24, "magnetic_order": "none"}, "notes_on_the_results": {"notes": ["By Löwdin's projections, Nb's d orbitals hold 3.08 electrons, and dxy + dx²−y² − (dxz + dyz)/2 − dz² is +0.03, with z along the axis of Vzz. These counts move charge from anions to cations, so they compare only between sites with like neighbours, and to about 0.03 electron. A positive imbalance makes Vzz more positive, but uneven p orbitals, which aren't counted, often outweigh it.", "Where the asymmetry is near 1, Vzz's sign and axis say little."]}, "run_times": {"this_property": ["r²SCAN single point with electric field gradients (14 atoms, 7×7×7 k-mesh): 17 s on 4 vCPUs (Intel Xeon).", "r²SCAN single point (14 atoms, 7×7×7 k-mesh): 19 s on 4 vCPUs (Intel Xeon).", "Together these used 2.4 vCPU-minutes."]}}